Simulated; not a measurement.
{"formula": "Mg3PN", "space_group": "Pm-3m", "property": "refractive index and optical absorption", "method": {"name": "r²SCAN by independent particles, moved to HSE06's gap, without excitons, local fields, phonons or spin–orbit coupling", "program": "dft", "known_error": "In our tests on 54 crystals with direct gaps over 1.2 eV, it missed the refractive index measured below the gap by 3% on average, while Abbe numbers were about a quarter too high, and absorption near the edge was often only half the measured."}, "notes": ["The onsets share the error of HSE06's gap. In our tests on 150 semiconductors to which it gave 1 to 4 eV, HSE06 missed the measured gap by 0.3 eV on average, and was up to about 1 eV too narrow in ionic ones.", "The remaining notes are on the crystal's structure and ground state.", "The gap in r²SCAN is typically 20 to 30% too narrow, by our tests."], "caution": "Some of these results are doubtful; see the notes after them.", "structure": {"cell": {"a": 4.152}, "sites": [["Mg", "3c", 0, 0.5, 0.5], ["P", "1a", 0, 0, 0], ["N", "1b", 0.5, 0.5, 0.5]], "relaxed_in": "r²SCAN", "starting_structure": "a calculated one from the Open Quantum Materials Database"}, "values": {"refractive_index_at_long_wavelengths": 2.77, "electronic_permittivity": 7.65, "refractive_index_at_589_nm": 3.04, "abbe_number": null, "onset_of_direct_absorption_at_1_per_μm_eV": 2.52, "onset_above_band_gap_eV": 0.02, "onset_of_direct_absorption_at_10_per_μm_eV": 3.12, "direct_absorption_at_589_nm_per_μm": 0, "efficiency_of_an_ideal_solar_cell_0.5_μm_thick_by_direct_absorption_percent": 12.0}, "ground_state": {"method": "r²SCAN", "program": "dft", "energy_above_hull_meV_per_atom": 14, "magnetic_order": "none"}, "notes_on_the_results": {"notes": ["Every transition is moved up by 0.30 eV, which makes the least direct gap 2.50 eV, as in HSE06. That is also its band gap.", "The transition across r²SCAN's least direct gap, at Γ, is allowed: its Kane energy 2|p|²/m is 3.07 eV, as a mean over polarisations. Several states lie at each end, and the Kane energy is summed over those at one end.", "Up to 9 eV, the mean ε₂, smoothed by 0.1 eV, has peaks of 17 at 4.6 eV and 12 at 6.3 eV.", "The index rises by 0.3380 from 656 to 486 nm, for an Abbe number of 6.0, which doesn't count, since the crystal absorbs at or near those wavelengths.", "Sunlight (AM1.5G) offers 6.2 mA/cm² above the band gap of 2.50 eV, of which a film 500 nm thick on a mirror, with no reflection at its front, absorbs 5.9. With only the radiative loss of a perfect absorber with that gap, a film's efficiency would be 12.0%.", "The remaining notes are on the crystal's structure and ground state.", "The crystal lies 14 meV per atom above another structure of this formula, one built by analogy with a form of Ca₃AsN, in space group Pnma."]}, "run_times": {"this_property": ["HSE06 single point with band energies (5 atoms, 128 k-points, bands at 2 k-points): 8 s on 16 vCPUs (AMD EPYC).", "r²SCAN single point with independent-particle optics (5 atoms, 256 k-points, 36 bands, k·p interpolation between the k-points): 9 s on 4 vCPUs (Intel Xeon).", "r²SCAN single point with independent-particle optics (5 atoms, 256 k-points, 1 k-point for the optics, 8 empty bands): 3 s on 4 vCPUs (Intel Xeon).", "Together these used 2.9 vCPU-minutes."]}}